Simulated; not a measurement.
{"formula": "Zn2MnTa2O8", "space_group": "C2/c", "property": "orbital make-up of the electronic states", "method": {"name": "r²SCAN+U (U = 1.7 eV on Mn), with Löwdin's projections of the states", "program": "our DFT code", "known_error": "In our tests on eleven compounds of Cr to Ni, VASP's U, which acts on other orbitals than our DFT code's, gave the d states 1 to 9 points more of the valence edge, in one made the lowest empty state another band's, and moved the d states' centre up by up to 0.4 eV and the anion's p down by up to 0.6 in the five where those were compared, while another choice of orbitals often changes a share by 10 to 60% of itself."}, "notes": ["Our DFT code projects the states on free atoms' orbitals, made orthogonal by Löwdin's method, and our own script averages over energy, so counts and shares are approximate.", "A shell's centre is the mean energy of the middle 80% of its filled states, over all its element's atoms, and its marks are the means around their 10% and 90% points. Its count includes its share of the bonds, so a formally empty shell has one too.", "What a shell has below the lowest energy that is counted, as in the 2s bands of N, O and F, is left out, so its count can be short.", "In our tests against measurement (in arXiv:1505.05245 and arXiv:2007.11150), r²SCAN put the d states of Zn and Cd 1.6 to 3.2 eV too high.", "Energies are from the valence-band top, and states are counted down to −12 eV, or −17 for Zn 3d. A shell may have gaps between its marks, so its centre is a mean and needn't be a level. Weight in a distant band can pull a mark far out, and the centre too.", "The U lowers the filled states of the shell that it acts on and raises the empty ones, so these figures depend on its size.", "The shares of the highest filled and the lowest empty state are means over any states that are degenerate with them. Those within 0.3 eV can differ, since a flatter band nearby can outweigh that state.", "The rest of the states lies in shells that aren't named, such as most elements' outer s, or in no orbital, as between the atoms. Most metals' empty p shells aren't projected on, so their neighbours' counts and shares take in part of that weight.", "These states are calculated without spin–orbit coupling, which would split Ta 5d.", "The remaining notes are on the crystal's structure and ground state.", "In our tests on oxides of divalent Mn or Ni, the gap in r²SCAN with a U was mostly too narrow, by up to 1.8 eV.", "r²SCAN+U can choose the wrong magnetic order, or give one to a crystal that really has none."], "structure": {"cell": {"a": 19.35, "b": 5.911, "c": 5.243, "beta": 90.22}, "sites": [["Zn", "8f", 0.22, 0.1522, 0.2341], ["Mn", "4e", 0, 0.156, 0.25], ["Ta", "8f", 0.1173, 0.3404, 0.7339], ["O", "8f", 0.0609, 0.1254, 0.5935], ["O", "8f", 0.0718, 0.3908, 0.0656], ["O", "8f", 0.1805, 0.396, 0.4354], ["O", "8f", 0.1941, 0.1466, 0.8649]], "relaxed_in": "r²SCAN+U (U = 1.7 eV on Mn)", "starting_structure": "a measured one from the Crystallography Open Database"}, "values": {"filled_shells": {"Zn 3d": {"electrons_per_atom": 9.9, "centre_eV": -5.49, "lower_mark_eV": -6.6, "upper_mark_eV": -3.3}, "Mn 3d": {"electrons_per_atom": 5.1, "centre_eV": -2.12, "lower_mark_eV": -4.8, "upper_mark_eV": -0.2}, "Ta 5d": {"electrons_per_atom": 2.4, "centre_eV": -4.87, "lower_mark_eV": -6.6, "upper_mark_eV": -2.4}, "O 2p": {"electrons_per_atom": 5.1, "centre_eV": -3.73, "lower_mark_eV": -6.4, "upper_mark_eV": -1.7}}, "shares_within_0.3_eV_of_the_valence_band_top_percent": {"Mn 3d": 54, "O 2p": 35, "Ta 5d": 6, "the rest": 5}, "shares_within_0.3_eV_of_the_conduction_band_bottom_percent": {"Ta 5d": 68, "O 2p": 13, "Mn 3d": 2, "the rest": 16}, "shares_of_the_highest_filled_state_percent": {"Mn 3d": 52, "O 2p": 38, "Ta 5d": 5, "the rest": 4}, "shares_of_the_lowest_empty_state_percent": {"Ta 5d": 69, "O 2p": 11, "Mn 3d": 4, "the rest": 15}}, "ground_state": {"method": "r²SCAN+U", "program": "our DFT code", "energy_above_hull_meV_per_atom": 8, "magnetic_order": "antiferromagnetic"}, "run_times": {"this_property": ["Our DFT code, r²SCAN+U single point with density of states (26 atoms, 5×5×5 k-mesh, 1,100-point k-mesh for the density of states, spin-polarised): 12 min on 16 vCPUs (AMD EPYC)."]}}